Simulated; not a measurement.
{"formula": "Ni2BeSi2", "space_group": "P-3m1", "property": "relaxed structure and formation energy", "method": {"name": "r²SCAN", "program": "dft", "known_error": "On alloys and other crystals with few anions or none in our tests, it missed measured formation enthalpies by 0.05 eV per atom and volumes by 1.5% on average. Its competing phases and elements may have used any of our builds. Put on one zero, their energies agreed within 0.13 meV per atom in nine of ten, but about one magnetic run in fifty ended in another state."}, "notes": ["A learned potential took the relaxation's first steps, and DFT finished it. No distortion of lower symmetry was looked for, except any that an order of spins or orbitals brings, so the crystal may be unstable against one.", "The hull is built from a list of measured and predicted phases of these elements, in the same method. Most of those were relaxed by a learned potential and then loosely by DFT, which in a few left the potential's cell as it was.", "In our tests the cohesive energies of 22 transition metals missed by 0.4 eV per atom on average, and a compound carries its elements' errors in proportion.", "The states at the Fermi level are averaged over about 0.1 eV.", "The formation energy is relative to ferromagnetic fcc Ni, hcp Be and diamond Si.", "Our list of phases has no other structure of this formula, so none was compared."], "structure": {"cell": {"a": 3.769, "c": 4.555}, "sites": [["Ni", "2d", "1/3", "2/3", 0.1561], ["Be", "1a", 0, 0, 0], ["Si", "2d", "1/3", "2/3", 0.6531]], "relaxed_in": "r²SCAN", "before_relaxation": {"source": "a calculated one from the Alexandria database", "space_group": "P-3m1", "cell": {"a": 3.796, "c": 4.605}, "sites": [["Ni", "2d", "1/3", "2/3", 0.1555], ["Be", "1a", 0, 0, 0], ["Si", "2d", "1/3", "2/3", 0.6527]]}}, "values": {"formation_energy_eV_per_atom": -0.47, "energy_above_hull_meV_per_atom": 0, "cohesive_energy_eV_per_atom": 4.96, "band_gap_eV": 0.0, "states_at_fermi_level_per_eV_per_atom": 0.21, "unenhanced_sommerfeld_coefficient_mJ_per_K2_per_mol_of_atoms": 0.5, "density_g_per_cm3": 5.41, "volume_Å3_per_atom": 11.21, "magnetic_order": "none", "dimensions_of_bonding": 3, "is_polar": false, "nearest_neighbours_Å": {"Ni–Si": 2.26, "Ni–Be": 2.29}, "neighbours": {"Ni": "5 Si (1 at 2.26, 1 at 2.29 and 3 at 2.34 Å), 3 Be at 2.29 Å and 3 Ni at 2.60 Å", "Be": "6 Ni at 2.29 Å and 6 Si at 2.69 Å", "Si": "5 Ni (1 at 2.26, 1 at 2.29 and 3 at 2.34 Å), 3 Si at 2.58 Å and 3 Be at 2.69 Å"}, "shortest_distances_of_other_pairs_Å": {"Be–Be": 3.77}, "lowest_mixture_of_other_formulas": [{"formula": "Ni3BeSi4", "space_group": "R-3m", "share_of_atoms": 0.64, "formation_energy_eV_per_atom": -0.432, "structure_is_from": "our own calculations"}, {"formula": "Ni2BeSi", "space_group": "Fm-3m", "share_of_atoms": 0.267, "formation_energy_eV_per_atom": -0.521, "structure_is_from": "the Materials Project"}, {"formula": "Ni2Be4Si", "space_group": "P6_3mc", "share_of_atoms": 0.093, "formation_energy_eV_per_atom": -0.348, "structure_is_from": "Alexandria"}], "energy_above_that_mixture_meV_per_atom": -22}, "notes_on_the_results": {"notes": ["The relaxed crystal is itself among the listed phases, one from Alexandria.", "No lower state came from starting with parallel spins."]}, "run_times": {"relaxation_and_ground_state": ["The learned potential PET-OMat, first guess at the structure, which DFT may not use (5 atoms): 9 s on 4 vCPUs (AMD EPYC).", "r²SCAN single point, 5 runs (5 atoms): from 3 s (800 k-points, light settings) to 9 s (800 k-points, spin-polarised, light settings) on 4 vCPUs (Intel Xeon), summing to 29 s.", "r²SCAN relaxation (5 atoms, 800 k-points, 5 steps): 11 s on 4 vCPUs (Intel Xeon).", "r²SCAN relaxation (5 atoms, 1,859 k-points, 4 steps): 7 s on 16 vCPUs (Intel Xeon).", "r²SCAN single point with band energies (5 atoms, 972 k-points, bands at 394 k-points): 14 s on 4 vCPUs (Intel Xeon).", "Together these used 6.1 vCPU-minutes."]}}